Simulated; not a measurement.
{"formula": "Li2Hg2IrO6", "space_group": "C2/m", "property": "band gap", "method": {"name": "HSE06, without phonons or spin–orbit coupling", "program": "The DFT code (and the DFT code for the ground state's spin–orbit coupling)", "known_error": "In our one test on a magnet of a 4d or 5d metal HSE06's gap was about 2 eV wider than the measured one, and in 44 magnetic insulators of 3d metals it missed by 0.7 eV on average."}, "notes": ["The least direct gap is taken within one spin.", "HSE06 with spin–orbit coupling isn't set up here for magnets.", "Spin–orbit coupling, which is left out, may change this gap.", "An atomic sphere holds only a third to three quarters of a 4d or 5d ion's spin.", "Coordinates of k are in the reciprocal axes of the conventional cell.", "The remaining notes are on the crystal's structure and ground state.", "The ground state's two gaps alone don't show whether spin–orbit coupling has inverted the bands.", "The magnetic orders were compared without spin–orbit coupling, which is strong on Ir, and can change which is lowest.", "r²SCAN can choose the wrong magnetic order, or give one to a crystal that really has none."], "caution": "Some of these results are doubtful; see the notes after them.", "structure": {"cell": {"a": 5.047, "b": 9.609, "c": 6.543, "beta": 118.43}, "sites": [["Li", "4g", 0, 0.3235, 0], ["Hg", "4h", 0, 0.1488, 0.5], ["Ir", "2a", 0, 0, 0], ["O", "4i", 0.4065, 0, 0.1738], ["O", "8j", 0.0393, 0.159, 0.819]], "relaxed_in": "r²SCAN", "starting_structure": "a calculated one from the Alexandria database"}, "values": {"band_gap_eV": 1.32, "gap_type": "indirect", "valence_top_at": "zone-boundary point k = (0.5, 0.5, −0.5)", "conduction_bottom_at": "zone-boundary point k = (0, 1, 0)", "least_direct_gap_eV": 1.43, "least_direct_gap_at": "zone-boundary point k = (0, 1, 0.5)", "band_gap_with_spin_orbit_eV": null, "sizes_of_the_largest_moments_within_atomic_spheres_μB": {"Ir": 0.36, "O": 0.18}}, "ground_state": {"method": "r²SCAN", "program": "The DFT code, and the DFT code for spin–orbit coupling, in r²SCAN's locally collinear form", "energy_above_hull_meV_per_atom": 68, "band_gap_eV": 0.07, "band_gap_with_spin_orbit_eV": 0.32, "magnetic_order": "ferromagnetic", "kind_of_order_is_decided_in_this_method": false}, "notes_on_the_results": {"notes": ["Both edges belong to the majority spin.", "HSE06 can hold up moments and open a false gap in a compound of a 4d or 5d metal that is really a metal, as many ruthenates and molybdates are.", "The remaining notes are on the crystal's structure and ground state.", "The magnetic order is undecided, since an order that lay near or below parallel spins in rougher runs has no final run on this structure.", "A distortion to a lower symmetry strains the crystal by up to 0.5% and shifts atoms by up to 0.03 Å, which is averaged out in the structure that is given.", "Spin–orbit coupling takes the ground state's largest spin moment from 0.35 to 0.16 μB.", "The two runs' gaps are 0.32 eV with the coupling and 0.08 eV without it. The gap with the coupling is given as it stands, so its difference from the ground state's own gap includes the change of PAW data.", "With spin–orbit coupling, Ir's spin density can point many ways within each atom, and r²SCAN has no unique form for that. The run with it takes the locally collinear form, which follows the spin's direction at each point. The gap and Ir's spin can depend strongly on that choice, and on the code. The projected form, which is the DFT code's default and takes only the spin along one axis, tends to give narrower gaps, and the multicollinear form wider ones. None is known to be the most accurate."]}, "run_times": {"this_property": ["HSE06 single point with band energies, 2 runs (11 atoms, 48 k-points, spin-polarised): 54 s (bands at 8 k-points) and 55 s (bands at 7 k-points) on 16 vCPUs (Intel Xeon)."]}}